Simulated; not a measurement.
{"formula": "HfNb3O6", "space_group": "R-3", "property": "point defect", "of": {"defect": "Nb vacancy"}, "method": {"name": "HSE06 supercell at one k-point, with the atoms held where r²SCAN left them after a search in PBEsol, and corrected for its size", "program": "VASP 6.6.1, with our DFT code for the band gap and the permittivities, and pydefect 0.10.1 for the correction", "known_error": "This sort of defect wasn't checked systematically, but donors' levels deeper than 0.1 eV were 0.3 eV from measured ones on average, and anion vacancies' 0.5 eV."}, "notes": ["Charges from +3 to −3 were calculated, in a supercell of 80 atoms whose images lie 10.6 Å apart. There, at one k-point, VASP relaxed 20 defect structures with PBEsol, and then, with r²SCAN, the best at each charge that the defect held. A relaxation stops, often at its first step in the second functional, once it is predicted to gain under 4 meV more in the first or 8 meV in the second, and that gain is counted. One that runs out of steps may have up to 50 meV left. The size correction (after Kumagai and Oba) uses a static permittivity of 12.9 to 13.1 by axis.", "Each charge's spin was chosen in PBEsol, at a k-point that splits degenerate levels, so a higher one may be the true one.", "The remaining notes are on the crystal's structure and ground state.", "The gap in r²SCAN is typically 20 to 30% too narrow, by our tests."], "caution": "Some of these results are doubtful; see the notes after them.", "values": {"host_band_gap_eV": 2.0, "stable_charges": [1, 0, -1, -2, -3], "further_charges_may_be_stable": true, "transition_levels": [{"charges": "+1/0", "above_valence_band_eV": 0.47, "below_conduction_band_eV": 1.54}, {"charges": "0/-1", "above_valence_band_eV": 0.96, "below_conduction_band_eV": 1.04}, {"charges": "-1/-2", "above_valence_band_eV": 1.43, "below_conduction_band_eV": 0.58}, {"charges": "-2/-3", "above_valence_band_eV": 1.85, "below_conduction_band_eV": 0.15}]}, "structure": {"cell": {"a": 8.152, "c": 14.552}, "sites": [["Hf", "6c", 0, 0, 0.2246], ["Nb", "18f", 0.0212, 0.21, 0.4226], ["O", "18f", 0.0222, 0.204, 0.6726], ["O", "18f", 0.0818, 0.5044, 0.8305]], "relaxed_in": "r²SCAN", "starting_structure": "a guess, made by putting other elements into another crystal's structure, and relaxing or resizing it with learned potentials"}, "ground_state": {"method": "r²SCAN", "program": "our DFT code", "energy_above_hull_meV_per_atom": 0, "magnetic_order": "none"}, "notes_on_the_results": {"notes": ["VASP then ran HSE06 on five of the defect's structures and on the perfect cell, with the atoms held. Those are the states that were stable in r²SCAN or might become so, and the hybrid hasn't tested any other charge. The valence-band top is the perfect cell's highest level, moved by r²SCAN's step from its k-point to the true top, and the gap of 2.0 eV is HSE06's by our DFT code. These values leave out spin–orbit coupling, which hardly changes the ground state's gap.", "As the Fermi level rises through the gap, the defect's charge goes from +1 to 0, then −1, then −2, then −3. (+1/0) lies 0.47 eV above the valence-band top and 1.54 eV below the conduction-band bottom. (0/−1) lies 0.96 eV above the valence-band top and 1.04 eV below the conduction-band bottom. (−1/−2) lies 1.43 eV above the valence-band top and 0.58 eV below the conduction-band bottom. (−2/−3) lies 1.85 eV above the valence-band top and 0.15 eV below the conduction-band bottom.", "Counting from the valence-band top, the study from r²SCAN's energies, in the same gap, has (+1/0) at 0.52 eV; (0/−1) at 0.91 eV; (−1/−2) at 1.40 eV; (−2/−3) at 1.80 eV.", "At a charge of +1, its 5 nearest O (at first 2.04 to 2.30 Å away) move about 0.05 Å outwards. At a charge of 0, with one unpaired electron and 66% of the atoms' spin on two Nb, its 5 nearest O (at first 2.04 to 2.30 Å away) move about 0.05 Å outwards. At a charge of −1, with two unpaired electrons and 86% of the atoms' spin on four Nb, its 5 nearest O (at first 2.04 to 2.30 Å away) move about 0.1 Å outwards. At a charge of −2, with one unpaired electron and 50% of the atoms' spin on one Nb, its 5 nearest O (at first 2.04 to 2.30 Å away) move by up to 0.2 Å outwards. At a charge of −3, its 5 nearest O (at first 2.04 to 2.30 Å away) move by up to 0.3 Å outwards.", "So near the conduction-band bottom, and at so high a charge, (−2/−3) may not lie in the gap at all, given the error of the correction for the cell's size.", "The study in r²SCAN has these doubts, which the hybrid hasn't tested. Two or more of the vacancy's holes can bond the anions around it in many ways, and the search began from few of those. In our tests on cations' vacancies a wider one lowered some states by over 1 eV, and changed the stable charges of 25 of 38, mostly by adding a positive one low in the gap. So at the charges that hold that many holes the energy may be too high, and a stable charge or a level may be missing or wrong.", "In the study in r²SCAN, the last electron at a charge of −3 is bound hardly more deeply, if at all, than one that traps itself in the perfect crystal, which gains perhaps 0.27 eV with its self-interaction avoided. So it may belong or pass to the host, and that charge may not be stable."]}, "run_times": {"this_property": ["Our DFT code, r²SCAN single point (20 atoms, 50 k-points): 10 s on 4 vCPUs (Intel Xeon).", "Our DFT code, HSE06 single point with band energies (20 atoms, 4×4×4 k-mesh, bands at 1 k-point): 80 s on 16 vCPUs (Intel Xeon).", "Our DFT code, r²SCAN single point with band energies (20 atoms, 81 k-points, bands at 4 k-points): 19 s on 4 vCPUs (Intel Xeon).", "Our DFT code, r²SCAN DFPT Γ-point phonons, permittivity and Born charges with their ground state (20 atoms, 80 k-points, 6×6×6 k-mesh for the field's response in a reduced basis): 13 min on 16 vCPUs (Intel Xeon).", "pydefect, finite-size charge corrections, 26 runs: 2 to 4 s each on 4 vCPUs, summing to 64 s.", "Its runs, timed or not, include those on the perfect crystal, and the semilocal search for the defect's structures."]}}